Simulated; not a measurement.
{"material": "amorphous Al₆₄Si₂₆Sr₁₀ oxide", "family": "amorphous high-κ oxides", "design": {"base": "Al", "second": "Si", "second_percent": 26, "third": "Sr", "third_percent": 10, "fourth": null, "fourth_percent": 0, "nitrogen": 0}, "nominal_atomic_percent": {"Al": 24.81, "O": 61.24, "Si": 10.08, "Sr": 3.88}, "method": "One cell of this glass, which learned potentials quenched from the melt and DFT then relaxed. One cell's values scatter about the glass's. Springs kept the hot anions from pairing. So fast a quench leaves more disorder than a real glass has, and the composition may really crystallise or unmix. VASP then calculated the cells in r²SCAN+rVV10 at one k-point, without spin. A cell counts as relaxed if no force is over 0.15 eV/Å. A learned potential proposes how the ions follow a strain or a field, and directions in which it slides are pinned. That can leave one cell's modulus a fifth too high. The moduli are Voigt's averages, an upper bound. Neighbours are counted within 1.32 times the cation's usual distance to its three nearest anions, and their means are over the cations. The mean bond length averages each kind of bond's median. The formation energy is from the elements' crystals and molecules, whose runs had their own cutoff and k-meshes, with no correction. The electrons' responses are plain r²SCAN's. The spectrum is of independent electrons on a finer mesh, with the empty bands raised by HSE06's shift. Tauc's line is fitted where α is 30,000 to 200,000 per cm, and no gap is given where it ends well below the cells' lowest transitions. The index is at 633 nm, from ε∞ in a finite field, with that spectrum's dispersion.", "check_against_measurements": {"summary": "Against measurements on dense films and bulk glasses of oxides and oxynitrides, this method's mean error, and its root-mean-square error in a change, were: density 1% low and 5% (45 cases); Young's modulus 18% low and 21% (29 cases); index 1% high and 3% (34 cases); dielectric constant κ 3% low and 37% (76 cases); Tauc gap 13% low and 23% (31 cases, and 1 with no value). Over amorphous materials of all sorts, they were 1% high and 2% for 50 bond lengths, and 1% high and 13% for 53 coordination numbers. No formation energy or thermal conductivity was compared.", "properties": {"density": {"bar": "met", "least_change_taken_as_resolved": "12%"}, "Young's modulus": {"bar": "missed, with an error in a change of 21% (23% among films), against a bar of 11% and 64% for predicting no change", "least_change_taken_as_resolved": "26%"}, "refractive index": {"bar": "missed, with an error in a change of 4.1% among films, against a bar of 3.5% and 19% for predicting no change", "least_change_taken_as_resolved": "7%"}, "dielectric constant κ": {"bar": "missed, with an error in a change of 37% (45% among films), against a bar of 15% and 90% for predicting no change", "least_change_taken_as_resolved": "57%"}, "Tauc gap": {"bar": "missed, with an error in a change of 23%, against a bar of 9% and 39% for predicting no change", "least_change_taken_as_resolved": "26%"}, "mean bond length": {"bar": "missed, with an error in a change of 2.7% among films, against a bar of 2% and 22% for predicting no change", "least_change_taken_as_resolved": "4%"}, "mean coordination number": {"bar": "missed, with an error in a change of 13% (15% among films), against a bar of 10% and 69% for predicting no change", "least_change_taken_as_resolved": "17%"}}}, "atoms_in_the_cell": {"Al": 24, "O": 60, "Si": 10, "Sr": 4}, "density_g_per_cm3": 3.049, "youngs_modulus_gpa": 110.581, "mean_coordination": 4.526, "mean_bond_length_angstrom": 1.889, "formation_energy_ev_per_atom": -3.154, "static_dielectric_constant": 6.623, "refractive_index": 1.622, "tauc_gap_ev": 5.826, "bulk_modulus_gpa": 81.143, "shear_modulus_gpa": 43.438, "electronic_dielectric_constant": 2.592, "hse06_gap_between_levels_at_gamma_ev": 5.573, "failures": [], "structure_from_the_learned_potential": {"cubic_cell_side_angstrom": 10.691, "positions_angstrom": {"Al": [[0.685, 3.06, 5.544], [0.371, 10.041, 9.54], [9.581, 8.326, 0.97], [8.842, 9.636, 4.612], [5.774, 4.378, 1.474], [2.619, 1.313, 10.288], [6.872, 2.531, 7.278], [6.712, 2.225, 10.355], [7.784, 4.588, 3.872], [2.526, 4.636, 9.481], [5.934, 5.397, 6.224], [6.152, 0.272, 5.339], [3.161, 5.014, 4.964], [2.097, 9.061, 1.131], [0.787, 2.199, 8.58], [5.507, 0.196, 9.281], [1.314, 6.438, 2.591], [0.623, 9.289, 6.642], [5.694, 4.92, 9.112], [8.697, 1.977, 5.159], [3.153, 9.51, 8.79], [8.918, 5.85, 1.894], [9.494, 3.592, 10.477], [7.123, 10.474, 0.978]], "O": [[5.726, 1.64, 6.297], [7.744, 8.392, 4.048], [7.295, 4.858, 2.175], [3.137, 6.106, 3.58], [2.296, 2.892, 9.243], [6.242, 9.371, 1.957], [4.956, 9.334, 8.374], [9.35, 5.26, 3.489], [8.955, 5.275, 0.033], [9.241, 5.835, 8.19], [10.184, 9.882, 3.482], [2.36, 2.343, 1.208], [7.918, 0.388, 4.958], [4.023, 4.939, 8.786], [2.696, 5.975, 6.331], [1.923, 9.99, 2.632], [1.465, 9.899, 8.132], [5.712, 9.42, 5.916], [5.368, 2.947, 2.413], [7.464, 2.83, 4.077], [8.832, 7.818, 9.896], [9.698, 9.168, 6.014], [1.095, 2.059, 6.929], [2.789, 7.506, 1.662], [9.523, 10.002, 8.755], [8.834, 9.906, 0.998], [1.571, 9.858, 5.252], [7.502, 1.201, 2.111], [0.918, 7.692, 3.8], [0.782, 1.031, 9.919], [4.547, 5.559, 1.334], [8.493, 2.537, 6.751], [6.821, 6.202, 9.437], [7.039, 9.915, 9.851], [10.462, 6.838, 1.593], [4.742, 4.481, 5.378], [7.376, 5.462, 5.286], [5.986, 3.814, 10.498], [6.431, 1.651, 8.721], [10.267, 2.229, 4.466], [7.441, 8.56, 7.733], [8.0, 7.392, 1.722], [1.282, 5.528, 8.44], [5.483, 0.846, 3.812], [2.326, 3.412, 4.963], [1.941, 4.933, 0.337], [1.342, 4.628, 2.709], [5.738, 0.88, 0.287], [5.538, 6.948, 6.951], [10.642, 3.281, 1.013], [2.851, 10.04, 10.597], [8.407, 2.32, 10.557], [0.72, 7.547, 6.967], [5.461, 7.266, 3.023], [3.768, 0.751, 8.94], [0.502, 9.0, 0.292], [10.342, 3.576, 8.882], [2.875, 7.741, 8.501], [6.273, 4.19, 7.595], [10.659, 4.549, 6.337]], "Si": [[0.999, 9.317, 3.844], [6.446, 1.928, 3.068], [2.048, 6.818, 7.493], [4.085, 6.666, 2.388], [8.385, 6.27, 9.533], [5.865, 8.486, 7.21], [1.46, 3.787, 1.35], [8.198, 9.165, 9.022], [6.847, 8.114, 2.709], [10.523, 4.883, 7.881]], "Sr": [[3.743, 2.765, 7.114], [9.951, 1.114, 1.944], [9.494, 6.735, 5.447], [3.224, 1.573, 3.373]]}}, "structure_relaxed_by_dft": {"cubic_cell_side_angstrom": 10.684, "positions_angstrom": {"Al": [[0.687, 3.054, 5.541], [0.359, 10.038, 9.531], [9.574, 8.321, 0.966], [8.831, 9.623, 4.622], [5.772, 4.391, 1.466], [2.621, 1.312, 10.286], [6.863, 2.529, 7.273], [6.696, 2.233, 10.351], [7.785, 4.585, 3.867], [2.526, 4.635, 9.486], [5.938, 5.39, 6.218], [6.141, 0.27, 5.329], [3.169, 5.0, 4.954], [2.088, 9.053, 1.124], [0.783, 2.198, 8.58], [5.496, 0.201, 9.274], [1.309, 6.43, 2.591], [0.629, 9.276, 6.642], [5.688, 4.931, 9.1], [8.694, 1.968, 5.154], [3.149, 9.504, 8.79], [8.919, 5.844, 1.891], [9.487, 3.591, 10.477], [7.121, 10.471, 0.971]], "O": [[5.72, 1.639, 6.29], [7.738, 8.38, 4.052], [7.292, 4.867, 2.175], [3.139, 6.096, 3.575], [2.294, 2.89, 9.243], [6.246, 9.363, 1.952], [4.952, 9.331, 8.363], [9.356, 5.245, 3.483], [8.948, 5.274, 0.033], [9.245, 5.843, 8.182], [10.165, 9.87, 3.485], [2.358, 2.341, 1.212], [7.909, 0.384, 4.959], [4.018, 4.938, 8.783], [2.701, 5.948, 6.324], [1.9, 9.987, 2.621], [1.459, 9.881, 8.132], [5.692, 9.41, 5.901], [5.373, 2.956, 2.398], [7.467, 2.828, 4.072], [8.825, 7.822, 9.89], [9.695, 9.159, 6.02], [1.087, 2.053, 6.929], [2.783, 7.508, 1.666], [9.509, 10.006, 8.739], [8.83, 9.903, 0.99], [1.568, 9.859, 5.252], [7.502, 1.195, 2.108], [0.921, 7.684, 3.804], [0.783, 1.03, 9.915], [4.54, 5.565, 1.321], [8.484, 2.528, 6.747], [6.816, 6.21, 9.419], [7.023, 9.908, 9.845], [10.459, 6.836, 1.591], [4.755, 4.473, 5.358], [7.382, 5.459, 5.283], [5.988, 3.828, 10.483], [6.419, 1.656, 8.716], [10.265, 2.214, 4.461], [7.43, 8.555, 7.721], [8.006, 7.391, 1.721], [1.29, 5.515, 8.431], [5.48, 0.854, 3.806], [2.331, 3.401, 4.967], [1.923, 4.935, 0.343], [1.338, 4.622, 2.726], [5.729, 0.882, 0.289], [5.526, 6.935, 6.946], [10.631, 3.278, 1.021], [2.847, 10.037, 10.589], [8.391, 2.324, 10.553], [0.735, 7.537, 6.954], [5.465, 7.252, 3.023], [3.762, 0.749, 8.933], [0.498, 8.99, 0.281], [10.336, 3.579, 8.887], [2.882, 7.733, 8.498], [6.274, 4.189, 7.591], [10.652, 4.54, 6.33]], "Si": [[0.991, 9.311, 3.843], [6.445, 1.933, 3.059], [2.061, 6.8, 7.488], [4.08, 6.668, 2.385], [8.382, 6.272, 9.523], [5.851, 8.477, 7.2], [1.457, 3.785, 1.361], [8.187, 9.164, 9.012], [6.847, 8.106, 2.709], [10.521, 4.878, 7.877]], "Sr": [[3.735, 2.759, 7.105], [9.952, 1.111, 1.954], [9.501, 6.72, 5.441], [3.211, 1.557, 3.382]]}}, "run_times": ["melt and quench on the learned potential PET-MAD-S 1.6 (with VASP's single points, to correct its pressure), 6 runs (96 to 103 atoms): 2,880 to 6,431 s each on 4 vCPUs (AMD EPYC, Intel Xeon).", "r²SCAN+rVV10 relaxation in VASP, 6 runs (96 to 103 atoms): 230 to 527 s each on 16 vCPUs (AMD EPYC).", "r²SCAN response to a field in VASP, 4 runs (98 to 103 atoms): 443 to 1,109 s each on 16 vCPUs (AMD EPYC, Intel Xeon).", "r²SCAN+rVV10 force constants in VASP, 4 runs (98 to 103 atoms): 545 to 684 s each on 16 vCPUs (AMD EPYC).", "r²SCAN+rVV10 elastic constants in VASP, 6 runs (96 to 103 atoms): 619 to 1,090 s each on 16 vCPUs (AMD EPYC, Intel Xeon).", "HSE06 levels in VASP, 4 runs (98 to 103 atoms): 93 to 175 s each on 16 vCPUs (AMD EPYC, Intel Xeon).", "r²SCAN optical spectrum in VASP, 4 runs (98 to 103 atoms): 548 to 758 s each on 16 vCPUs (AMD EPYC)."]}